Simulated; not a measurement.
{"formula": "FeHfBr6", "space_group": "C2/c", "property": "Bader charges", "method": {"name": "r²SCAN+U+rVV10 (U = 2.5 eV on Fe), with Bader's analysis of the density", "program": "our DFT code", "known_error": "In our tests on over 100 crystals, our DFT code's and VASP's mean charges of an element differed by 0.01 e in the median, and by about 0.3 e at most, in perchlorates, where our DFT code's match a calculation with all the electrons."}, "notes": ["A Bader charge is not an oxidation state: in a salt it's usually smaller, and in an alloy it also counts how the atoms share the space.", "Our own script averages the atoms' charges, and gives any maximum of the density on a bond between two like atoms of a non-metal or metalloid to those atoms.", "The values leave out spin–orbit coupling.", "The remaining notes are on the crystal's structure and ground state.", "The crystal's structure is within 0.1 Å of space group P-31c.", "In our tests on five chlorides and bromides, the gap in r²SCAN with a U was up to 1.5 eV too narrow.", "r²SCAN+U+rVV10 can choose the wrong magnetic order, or give one to a crystal that really has none.", "With a U, an order of the d orbitals can distort a crystal far more than it really does."], "structure": {"cell": {"a": 6.587, "b": 11.385, "c": 12.438, "beta": 90.21}, "sites": [["Fe", "4e", 0, 0.0002, 0.25], ["Hf", "4e", 0, 0.336, 0.25], ["Br", "8f", 0.1506, 0.1685, 0.3708], ["Br", "8f", 0.1707, 0.4917, 0.3731], ["Br", "8f", 0.1751, 0.16, 0.8707]], "relaxed_in": "r²SCAN+U+rVV10 (U = 2.5 eV on Fe)", "starting_structure": "a calculated one, made by putting other elements into a structure from the Materials Project or the Crystallography Open Database and relaxing it with the learned potential PET-OMat"}, "values": {"mean_charges_e": {"Fe": 1.25, "Hf": 2.32, "Br": -0.6}, "mean_basin_volumes_Å3": {"Fe": 11.8, "Hf": 12.4, "Br": 34.8}}, "ground_state": {"method": "r²SCAN+U+rVV10", "program": "our DFT code", "energy_above_hull_meV_per_atom": 0, "magnetic_order": "antiferromagnetic"}, "notes_on_the_results": {"notes": ["The remaining notes are on the crystal's structure and ground state.", "The crystal's relaxation began in space group P-31c with 16 atoms in the primitive cell, and didn't keep that symmetry."]}, "run_times": {"this_property": ["Our DFT code, r²SCAN+U+rVV10 single point with Bader charges (16 atoms, 96 k-points, spin-polarised): 72 s on 16 vCPUs (Intel Xeon)."]}}